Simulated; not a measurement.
{"formula": "Ti3Cr2Ge3", "space_group": "P6_3/mcm", "property": "magnetic moments under pressure", "method": {"name": "r²SCAN, from cells of slightly less and more volume with the shape and atoms relaxed, at 0 K", "program": "dft", "known_error": "In our tests of r²SCAN on three strongly magnetic metals, the net moment's fall with pressure was within 12% of the measured one in two of them, but three times too small in YFe₂, and in 29 crystals whose d ln m/d ln V was 1 or more, another meta-GGA found no magnetic order in half, and typically differed by a factor of two in the rest."}, "notes": ["The remaining notes are on the crystal's structure and ground state.", "r²SCAN puts the magnetic metals Cr, Fe and Co too low in energy beside many of their compounds, so one that has been made can seem unstable, most of all where that element is among its competing phases.", "r²SCAN can give a metal moments that are too large, or that the real one lacks, and can choose the wrong order."], "caution": "Some of these results are doubtful; see the notes after them.", "values": {"log_moment_slope_with_log_volume": 1.98, "hydrostatic_bulk_modulus_GPa": 116}, "structure": {"cell": {"a": 7.414, "c": 5.076}, "sites": [["Ti", "6g", 0.2432, 0, 0.25], ["Cr", "4d", "1/3", "2/3", 0], ["Ge", "6g", 0.604, 0, 0.25]], "relaxed_in": "r²SCAN", "starting_structure": "a calculated one, made by putting other elements into a structure from the Materials Project or the Crystallography Open Database and relaxing it with the learned potential PET-OMat"}, "ground_state": {"method": "r²SCAN", "program": "dft", "energy_above_hull_meV_per_atom": 30, "magnetic_order": "antiferromagnetic"}, "notes_on_the_results": {"notes": ["With 2% less and more volume (steps of 0.02 in ln V), and the shape and atoms relaxed, in the same magnetic order, the pressure changes by +2.39 and −2.24 GPa, which is a bulk modulus of 116 GPa. Each 1% of volume changes a by 0.28% and c by 0.43%.", "The integral of the spin density's size, which is 0.85 μB per atom, changes by −4.22% when squeezed and by +3.68% when stretched, so d ln m/d ln V is 1.98.", "Its elastic constants didn't settle whether the structure is mechanically stable, and these results are for it with its symmetry kept."]}, "run_times": {"this_property": ["r²SCAN relaxation in a fixed cell, 5 runs (16 atoms, 490 k-points, spin-polarised): from 39 s (2 steps) to 1.7 min (3 steps) on 16 vCPUs (Intel Xeon), summing to 5.8 min."]}}